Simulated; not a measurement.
{"formula": "CdS", "space_group": "R3m", "property": "electric field gradients and quadrupole couplings", "method": {"name": "r²SCAN+rVV10", "program": "dft", "known_error": "In our tests on 74 crystals, 83 quadrupole couplings of various elements lay typically 10% from the measured ones, and within 25% four times in five, though small ones can be far off."}, "notes": ["The gradients are for atoms at rest. Vzz is the tensor's principal value of largest size. A coupling is the size of eQVzz/h, for the isotope's tabulated quadrupole moment Q (Stone, IAEA, INDC(NDS)-0833, 2021). A site's number counts its element's sites in the structure's order.", "The remaining notes are on the crystal's structure and ground state.", "The gap in r²SCAN+rVV10 is typically 20 to 30% too narrow, by our tests."], "structure": {"cell": {"a": 4.141, "c": 30.343}, "sites": [["Cd", "3a", 0, 0, 0], ["Cd", "3a", 0, 0, 0.2221], ["Cd", "3a", 0, 0, 0.4444], ["S", "3a", 0, 0, 0.0836], ["S", "3a", 0, 0, 0.3057], ["S", "3a", 0, 0, 0.528]], "relaxed_in": "r²SCAN+rVV10", "starting_structure": "a calculated one from the Alexandria database"}, "values": {"sites": {"Cd1": {"Vzz_1e21_V_per_m2": 0.092, "asymmetry": 0.0}, "Cd2": {"Vzz_1e21_V_per_m2": 0.43, "asymmetry": 0.0}, "Cd3": {"Vzz_1e21_V_per_m2": 0.162, "asymmetry": 0.0}, "S1": {"Vzz_1e21_V_per_m2": 0.078, "asymmetry": 0.0, "Vzz_axis": "along c (towards a neighbouring Cd)", "isotope": "33S", "quadrupole_coupling_size_MHz": 0.131, "highest_NQR_line_MHz": 0.065}, "S2": {"Vzz_1e21_V_per_m2": -0.084, "asymmetry": 0.0, "Vzz_axis": "along c (towards a neighbouring Cd)", "isotope": "33S", "quadrupole_coupling_size_MHz": 0.14, "highest_NQR_line_MHz": 0.07}, "S3": {"Vzz_1e21_V_per_m2": -0.011, "asymmetry": 0.0, "Vzz_axis": "along c (towards a neighbouring Cd)", "isotope": "33S", "quadrupole_coupling_size_MHz": 0.019, "highest_NQR_line_MHz": 0.01}}}, "ground_state": {"method": "r²SCAN+rVV10", "program": "dft", "energy_above_hull_meV_per_atom": 0, "magnetic_order": "none"}, "notes_on_the_results": {"notes": ["By Löwdin's projections, S1's p orbital along the axis of Vzz holds 1.75 electrons, and the two across it 1.75 each on average; S2's p orbital along the axis of Vzz holds 1.75 electrons, and the two across it 1.75 each on average; S3's p orbital along the axis of Vzz holds 1.75 electrons, and the two across it 1.75 each on average. These counts move charge from anions to cations, so they compare only between sites with like neighbours, and to about 0.03 electron. In our tests an imbalance of under 0.2 electron followed the gradient poorly."]}, "run_times": {"this_property": ["r²SCAN+rVV10 single point with electric field gradients (6 atoms, 338 k-points): 14 s on 4 vCPUs (AMD EPYC).", "r²SCAN+rVV10 single point (6 atoms, 338 k-points): 18 s on 4 vCPUs (AMD EPYC).", "Together these used 2.1 vCPU-minutes."]}}